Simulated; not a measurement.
{"formula": "Y4CI5", "space_group": "C2/m", "property": "orbital make-up of the electronic states", "method": {"name": "r²SCAN+rVV10, with Löwdin's projections of the states", "program": "our DFT code", "known_error": "In our tests on 61 crystals, our DFT code and VASP agreed within 0.05 eV on a centre and 1 point on a share nine times in ten, but another choice of orbitals often changes a share by 10 to 60% of itself, and typically moves a centre by 0.1 eV, or by 0.3 for an early metal's d and 0.7 for a metal's p."}, "notes": ["Our DFT code projects the states on free atoms' orbitals, made orthogonal by Löwdin's method, and our own script averages over energy, so counts and shares are approximate.", "A shell's centre is the mean energy of the middle 80% of its filled states, over all its element's atoms, and its marks are the means around their 10% and 90% points. Its count includes its share of the bonds, so a formally empty shell has one too.", "Energies are from the Fermi level, and states are counted down to −17 eV. A shell may have gaps between its marks, so its centre is a mean and needn't be a level. Weight in a distant band can pull a mark far out, and the centre too.", "Densities of states are of both spins, and are converged to about 5%, except beside narrow peaks and in dips. Those at the Fermi level are averaged over about 0.1 eV, so beside a steep edge they take in its tail.", "The rest of the states lies in shells that aren't named, such as most elements' outer s, or in no orbital, as between the atoms. Most metals' empty p shells aren't projected on, so their neighbours' counts and shares take in part of that weight.", "The d shell of Y is wide enough to take in part of the neighbours' states, so its weight in the filled states and at the Fermi level can be too high.", "These states are calculated without spin–orbit coupling, which would split I 5p."], "structure": {"cell": {"a": 18.557, "b": 3.958, "c": 8.494, "beta": 103.07}, "sites": [["Y", "4i", 0.1332, 0, 0.0671], ["Y", "4i", 0.4996, 0, 0.1905], ["C", "2a", 0, 0, 0], ["I", "2c", 0, 0, 0.5], ["I", "4i", 0.3294, 0, 0.1807], ["I", "4i", 0.3332, 0, 0.6529]], "relaxed_in": "r²SCAN+rVV10", "starting_structure": "a calculated one from the Materials Project"}, "values": {"filled_shells": {"Y 4d": {"electrons_per_atom": 2.1, "centre_eV": null, "lower_mark_eV": null, "upper_mark_eV": -0.2}, "C 2p": {"electrons_per_atom": 3.3, "centre_eV": -2.55, "lower_mark_eV": -3.0, "upper_mark_eV": -2.2}, "I 5p": {"electrons_per_atom": 5.2, "centre_eV": -4.61, "lower_mark_eV": -5.9, "upper_mark_eV": -3.3}}, "states_at_the_fermi_level_per_eV_per_atom": 0.44, "mean_states_per_eV_per_atom_in_ranges_from_the_fermi_level": {"−1.5 to 0 eV": 0.2, "−0.3 to 0 eV": 0.48, "0 to 0.3 eV": 0.27, "0 to 1.5 eV": 0.37}, "shares_at_the_fermi_level_percent": {"Y 4d": 85, "I 5p": 8, "C 2p": 2, "the rest": 4}, "states_at_the_fermi_level_per_eV_per_atom_of_its_element": {"Y 4d": 0.94, "C 2p": 0.094, "I 5p": 0.075}}, "ground_state": {"method": "r²SCAN+rVV10", "program": "our DFT code", "energy_above_hull_meV_per_atom": 0, "magnetic_order": "none"}, "notes_on_the_results": {"notes": ["Part of Y 4d lies far down, among the s bands, which pull its lower mark down to −9.4 eV, and can pull its centre too, which comes out at −3.04 eV, so neither is given as a value.", "Within 1.5 eV of the Fermi level the density of states, per eV and atom and averaged over about 0.1 eV, is highest (0.90) at +1.40 eV. Unaveraged, it is under 0.002, as in a gap or a very light band, from about −2.08 to −0.83 eV."]}, "run_times": {"this_property": ["Our DFT code, r²SCAN+rVV10 single point with density of states (10 atoms, 405 k-points, 2,312-point k-mesh for the density of states): 99 s on 16 vCPUs (AMD EPYC)."]}}